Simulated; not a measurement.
{"formula": "Fr2NaPuAt6", "space_group": "Fm-3m", "property": "magnetic ground state among collinear orders", "method": {"name": "r²SCAN+rVV10", "program": "dft", "known_error": "On compounds of Ce, Yb and the actinides in our tests, it told rightly whether a magnet has a net moment or is an antiferromagnet in 29 of 41, and gave moments to 30 of 43 that have no magnetic order."}, "notes": ["The moments are spins alone, and a site's is that within a sphere whose radius is about 0.4 of its atom's shortest bond.", "The values with spin–orbit coupling rest on a further run, with no atom moved and the spins started along c. All the others leave it out. A small change in an actinide's spin doesn't show that the coupling matters little.", "One compound that might be among its lowest competing phases, Na₂PuAt₆ (structure by analogy, space group P1, with 36 atoms in its primitive cell), went uncalculated, so the energy above the hull may be too low.", "Nearly all the compounds of At and Fr from which the hull is built are copies of like elements' compounds, so a missing competing phase is likelier than usual.", "Spin–orbit coupling, left out unless a result names it, is strong in At. In our r²SCAN tests it raised four astatides' formation energies by 0.2 eV per At atom, lowered KAtF₄'s by as much, and narrowed the astatides' gaps by up to 0.9 eV.", "A partly filled 5f shell has several states in r²SCAN, and a calculation can end in one that is up to 0.1 eV per atom above the lowest, with another gap and another ranking of the magnetic orders.", "The moments on plutonium are the spins alone, without the orbital moment, which opposes the spin and is usually as large or larger. The real moments on plutonium, and their order, may be quite different, or they may vanish. With five 5f electrons plutonium's real moment is about 1 μB at most, and with six it is zero, so a larger spin here doesn't mean a larger real moment.", "With moments on an open 5f shell, the gap in r²SCAN+rVV10 was typically one to two thirds of HSE06's in our tests, both without spin–orbit coupling, which may narrow them."], "caution": "Some of these results are doubtful; see the notes after them.", "values": {"magnetic_order": "ferromagnetic", "kind_of_order_is_decided_in_this_method": false, "net_moment_μB_per_formula_unit": 5.0, "magnetisation_T": 0.12, "site_moments_μB": {"Pu": 4.91}, "with_spin_orbit": {"sizes_of_spin_moments_μB": {"Pu": 4.82}, "net_spin_moment_μB_per_formula_unit": 4.91}, "without_it_on_the_same_k_points": {"sizes_of_spin_moments_μB": {"Pu": 4.91}, "net_spin_moment_μB_per_formula_unit": 5.0}, "list_of_orders_from_another_structure_or_filling": [{"order": "spins opposed in half of the Pu–Pu pairs at 8.88 Å", "energy_meV_per_magnetic_atom": -222}, {"order": "spins opposed in 2/3 of the Pu–Pu pairs at 8.88 Å", "energy_meV_per_magnetic_atom": -115}, {"order": "parallel spins", "energy_meV_per_magnetic_atom": 0}]}, "structure": {"cell": {"a": 12.578}, "sites": [["Fr", "8c", 0.25, 0.25, 0.25], ["Na", "4a", 0, 0, 0], ["Pu", "4b", 0.5, 0.5, 0.5], ["At", "24e", 0.2495, 0, 0]], "relaxed_in": "r²SCAN+rVV10", "starting_structure": "a guess, made by putting other elements into another crystal's structure, with its cell estimated from like compounds, by learned potentials and a fit to DFT's volumes"}, "ground_state": {"method": "r²SCAN+rVV10", "program": "dft", "energy_above_hull_meV_per_atom": 24}, "notes_on_the_results": {"notes": ["By their coarse meshes of k-points, the list's energies can be several meV off.", "The magnetic order is undecided, since an order that lay near or below parallel spins in rougher runs has no final run on this structure. The values are for the lowest that has one.", "This is the lowest state found from three collinear starts. The list's distances and energies, per Pu, are from rougher runs with fewer k-points, on the structure to which parallel spins first relaxed. With the two compared states relaxed and with the full k-points, the best other state lies 86 meV per Pu higher.", "Parallel spins gain 317 meV per Pu by a distortion that changes the crystal's symmetry, to which an opposed order led. Much of that gain may come from another filling of the f orbitals, and not from the atoms' moves.", "A distortion to a lower symmetry strains the crystal by up to 1.1% and shifts atoms by up to 0.01 Å, which is averaged out in the structure that is given.", "Another order, which lay 115 meV per Pu below parallel spins in the rougher runs, has no final run on this state's structure. So their lead may be smaller.", "The list is from before parallel spins gained 317 meV per Pu, so its differences hold much of that gain, and aren't couplings of the spins."]}}